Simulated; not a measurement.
{"formula": "ScSnO2", "space_group": "R-3m", "property": "electric field gradients and quadrupole couplings", "method": {"name": "r²SCAN", "program": "dft", "known_error": "In our tests on 74 crystals, 83 quadrupole couplings of various elements lay typically 10% from the measured ones, and within 25% four times in five, though small ones can be far off."}, "notes": ["The gradients are for atoms at rest. Vzz is the tensor's principal value of largest size. A coupling is the size of eQVzz/h, for the isotope's tabulated quadrupole moment Q (Stone, IAEA, INDC(NDS)-0833, 2021).", "Spin–orbit coupling is left out, which can move the gradients at and beside Sn. In our tests it moved some heavy elements' by next to nothing, and Bi's in Bi₂Se₃ by over half."], "caution": "Some of these results are doubtful; see the notes after them.", "values": {"sites": {"Sc": {"Vzz_1e21_V_per_m2": 3.5, "asymmetry": 0.0, "Vzz_axis": "along c", "isotope": "45Sc", "quadrupole_coupling_size_MHz": 18.6, "highest_NQR_line_MHz": 3.99}, "Sn": {"Vzz_1e21_V_per_m2": 13.7, "asymmetry": 0.0}, "O": {"Vzz_1e21_V_per_m2": 2.9, "asymmetry": 0.0, "isotope": "17O", "quadrupole_coupling_size_MHz": 1.79, "highest_NQR_line_MHz": 0.538}}}, "structure": {"cell": {"a": 3.204, "c": 20.072}, "sites": [["Sc", "3a", 0, 0, 0], ["Sn", "3b", 0, 0, 0.5], ["O", "6c", 0, 0, 0.3855]], "relaxed_in": "r²SCAN", "starting_structure": "a calculated one from the Alexandria database"}, "ground_state": {"method": "r²SCAN", "program": "dft", "energy_above_hull_meV_per_atom": 124, "magnetic_order": "none"}, "notes_on_the_results": {"notes": ["At Sn and O, a coarser mesh of k-points may change the gradient by up to a quarter, or by 0.04 × 10²¹ V/m² where it is small."]}, "run_times": {"this_property": ["r²SCAN single point with electric field gradients (4 atoms, 17,150 k-points): 13 s on 16 vCPUs (AMD EPYC).", "r²SCAN single point with electric field gradients (4 atoms, 6,250 k-points): 23 s on 4 vCPUs (AMD EPYC).", "Together these used 5.0 vCPU-minutes."]}}